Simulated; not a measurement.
{"material": "amorphous Zn₇₄Ge₂₆ oxide", "family": "amorphous oxide semiconductors", "design": {"base": "Zn", "second": "Ge", "second_percent": 26, "third": null, "third_percent": 0, "fourth": null, "fourth_percent": 0}, "nominal_atomic_percent": {"Ge": 11.5, "O": 55.75, "Zn": 32.74}, "method": "One cell of this glass, which learned potentials quenched from the melt and DFT then relaxed. One cell's values scatter about the glass's. Springs kept the hot anions from pairing. So fast a quench leaves more disorder than a real glass has, and the composition may really crystallise or unmix. VASP then calculated the cells in r²SCAN+rVV10 at one k-point, without spin. A cell counts as relaxed if no force is over 0.15 eV/Å. A learned potential proposes how the ions follow a strain or a field, and directions in which it slides are pinned. That can leave one cell's modulus a fifth too high. The moduli are Voigt's averages, an upper bound. Neighbours are counted within 1.32 times the cation's usual distance to its three nearest anions, and their means are over the cations. The mean bond length averages each kind of bond's median. The formation energy is from the elements' crystals and molecules, whose runs had their own cutoff and k-meshes, with no correction. The electrons' responses are plain r²SCAN's. The spectrum is of independent electrons on a finer mesh, with the empty bands raised by HSE06's shift. Tauc's line is fitted where α is 30,000 to 200,000 per cm, and no gap is given where it ends well below the cells' lowest transitions. The index is at 633 nm, from ε∞ in a finite field, with that spectrum's dispersion.", "check_against_measurements": {"summary": "Against measurements on dense films and bulk glasses of oxides and oxynitrides, this method's mean error, and its root-mean-square error in a change, were: density 1% low and 5% (45 cases); Young's modulus 18% low and 21% (29 cases); index 1% high and 3% (34 cases); dielectric constant κ 3% low and 37% (76 cases); Tauc gap 13% low and 23% (31 cases, and 1 with no value). Over amorphous materials of all sorts, they were 1% high and 2% for 50 bond lengths, and 1% high and 13% for 53 coordination numbers. No formation energy or thermal conductivity was compared.", "properties": {"density": {"bar": "met", "least_change_taken_as_resolved": "12%"}, "Young's modulus": {"bar": "missed, with an error in a change of 21% (23% among films), against a bar of 11% and 64% for predicting no change", "least_change_taken_as_resolved": "26%"}, "refractive index": {"bar": "missed, with an error in a change of 4.1% among films, against a bar of 3.5% and 19% for predicting no change", "least_change_taken_as_resolved": "7%"}, "dielectric constant κ": {"bar": "missed, with an error in a change of 37% (45% among films), against a bar of 15% and 90% for predicting no change", "least_change_taken_as_resolved": "57%"}, "mean bond length": {"bar": "missed, with an error in a change of 2.7% among films, against a bar of 2% and 22% for predicting no change", "least_change_taken_as_resolved": "4%"}, "mean coordination number": {"bar": "missed, with an error in a change of 13% (15% among films), against a bar of 10% and 69% for predicting no change", "least_change_taken_as_resolved": "17%"}}}, "atoms_in_the_cell": {"Ge": 12, "O": 57, "Zn": 33}, "density_g_per_cm3": 5.322, "youngs_modulus_gpa": 93.479, "mean_coordination": 4.356, "mean_bond_length_angstrom": 1.932, "formation_energy_ev_per_atom": -1.654, "bulk_modulus_gpa": 94.016, "shear_modulus_gpa": 35.03, "failures": [], "structure_from_the_learned_potential": {"cubic_cell_side_angstrom": 10.759, "positions_angstrom": {"Ge": [[2.46, 9.506, 5.719], [5.594, 8.791, 2.411], [1.752, 8.997, 2.937], [8.595, 0.37, 6.461], [0.001, 5.501, 9.165], [8.746, 0.288, 0.479], [5.926, 7.922, 7.986], [5.086, 2.95, 8.816], [3.309, 2.784, 0.711], [9.815, 5.571, 4.775], [1.997, 9.11, 8.87], [4.316, 7.703, 10.367]], "O": [[3.282, 5.512, 3.852], [5.601, 7.931, 6.036], [0.466, 9.874, 9.119], [6.049, 8.084, 9.926], [0.167, 8.839, 3.646], [4.296, 6.192, 0.475], [5.889, 4.072, 2.166], [3.982, 5.38, 6.418], [5.484, 10.182, 3.534], [10.695, 6.789, 5.691], [8.365, 6.31, 4.076], [8.296, 9.119, 4.385], [2.661, 8.035, 4.718], [8.642, 3.976, 2.248], [1.478, 9.92, 1.387], [4.297, 7.312, 8.539], [2.538, 10.332, 3.844], [1.561, 5.146, 8.435], [2.827, 3.905, 1.953], [9.645, 1.26, 5.364], [3.206, 10.305, 9.346], [1.86, 7.39, 2.144], [3.667, 2.856, 7.789], [8.68, 1.228, 8.023], [0.93, 10.248, 6.057], [9.444, 4.697, 8.318], [4.323, 8.897, 1.115], [9.057, 9.469, 6.929], [9.363, 3.97, 5.34], [10.543, 7.231, 9.342], [3.86, 10.45, 6.198], [9.276, 10.561, 2.074], [3.779, 1.278, 1.486], [1.756, 2.921, 5.168], [0.53, 2.227, 7.692], [7.331, 1.274, 0.333], [0.211, 2.354, 2.537], [6.948, 0.624, 5.841], [10.164, 1.274, 0.003], [8.455, 9.753, 10.023], [2.408, 7.931, 10.166], [4.469, 2.335, 4.528], [10.734, 4.865, 0.071], [5.572, 7.319, 3.363], [6.144, 9.677, 7.85], [7.569, 5.817, 0.037], [9.559, 7.444, 1.174], [6.276, 4.294, 5.008], [6.321, 4.025, 8.272], [0.259, 5.241, 3.494], [7.046, 6.592, 7.668], [5.557, 1.297, 8.898], [7.524, 1.815, 3.412], [2.228, 8.349, 7.298], [1.92, 2.539, 10.432], [4.638, 3.479, 10.471], [7.177, 8.954, 1.739]], "Zn": [[1.93, 3.204, 8.568], [6.4, 2.331, 4.943], [7.713, 5.287, 8.965], [3.158, 5.937, 1.972], [7.122, 7.636, 4.778], [4.313, 6.803, 4.926], [3.404, 3.504, 5.912], [9.22, 5.504, 1.256], [5.686, 9.891, 5.646], [0.355, 0.57, 1.986], [10.581, 0.94, 8.889], [1.52, 6.498, 4.271], [5.94, 5.166, 6.678], [1.433, 3.614, 3.443], [7.267, 4.824, 3.424], [3.999, 0.822, 3.473], [10.19, 8.783, 5.463], [7.749, 7.875, 0.202], [7.197, 2.653, 1.665], [9.333, 2.636, 3.724], [2.825, 6.38, 7.595], [4.531, 4.027, 3.548], [9.641, 8.815, 8.649], [9.722, 3.201, 7.074], [0.631, 7.653, 0.527], [9.189, 8.536, 2.705], [7.64, 10.694, 3.492], [0.168, 3.034, 0.661], [5.875, 5.108, 0.57], [7.167, 0.272, 9.031], [0.856, 1.403, 5.816], [3.179, 10.477, 0.531], [4.433, 0.085, 7.975]]}}, "structure_relaxed_by_dft": {"cubic_cell_side_angstrom": 10.714, "positions_angstrom": {"Ge": [[2.441, 9.495, 5.676], [5.564, 8.738, 2.407], [1.761, 8.926, 2.938], [8.54, 0.371, 6.424], [0.018, 5.476, 9.123], [8.721, 0.276, 0.496], [5.917, 7.901, 7.945], [5.082, 2.944, 8.77], [3.302, 2.768, 0.697], [9.762, 5.53, 4.78], [1.988, 9.061, 8.812], [4.295, 7.672, 10.317]], "O": [[3.237, 5.481, 3.842], [5.56, 7.9, 6.01], [0.46, 9.822, 9.092], [6.041, 8.052, 9.883], [0.168, 8.783, 3.651], [4.275, 6.157, 0.469], [5.853, 4.055, 2.141], [3.984, 5.362, 6.39], [5.437, 10.126, 3.53], [10.651, 6.746, 5.705], [8.332, 6.299, 4.054], [8.24, 9.089, 4.393], [2.657, 8.028, 4.641], [8.619, 3.947, 2.216], [1.467, 9.839, 1.372], [4.292, 7.276, 8.496], [2.487, 10.329, 3.827], [1.572, 5.119, 8.379], [2.806, 3.883, 1.94], [9.599, 1.234, 5.312], [3.202, 10.25, 9.296], [1.838, 7.332, 2.12], [3.667, 2.822, 7.74], [8.646, 1.257, 7.978], [0.91, 10.218, 6.065], [9.412, 4.666, 8.291], [4.296, 8.853, 1.115], [8.993, 9.427, 6.913], [9.277, 3.936, 5.34], [10.498, 7.204, 9.298], [3.844, 10.434, 6.156], [9.252, 10.508, 2.091], [3.789, 1.267, 1.477], [1.713, 2.962, 5.178], [0.524, 2.21, 7.66], [7.296, 1.255, 0.326], [0.223, 2.332, 2.54], [6.891, 0.657, 5.832], [10.128, 1.272, 0.014], [8.428, 9.704, 9.988], [2.393, 7.875, 10.102], [4.433, 2.336, 4.521], [0.015, 4.85, 0.081], [5.563, 7.252, 3.345], [6.131, 9.657, 7.806], [7.553, 5.789, 0.052], [9.523, 7.425, 1.174], [6.238, 4.304, 4.957], [6.329, 4.008, 8.222], [0.234, 5.22, 3.48], [7.061, 6.584, 7.614], [5.525, 1.287, 8.904], [7.479, 1.807, 3.384], [2.228, 8.309, 7.23], [1.914, 2.498, 10.378], [4.621, 3.489, 10.415], [7.15, 8.935, 1.741]], "Zn": [[1.931, 3.178, 8.519], [6.37, 2.339, 4.918], [7.698, 5.283, 8.934], [3.112, 5.89, 1.943], [7.093, 7.589, 4.797], [4.303, 6.759, 4.896], [3.386, 3.506, 5.886], [9.218, 5.491, 1.271], [5.663, 9.86, 5.608], [0.384, 0.55, 2.002], [10.548, 0.928, 8.859], [1.51, 6.45, 4.303], [5.944, 5.16, 6.639], [1.433, 3.608, 3.43], [7.237, 4.825, 3.368], [3.969, 0.833, 3.46], [10.141, 8.753, 5.459], [7.733, 7.842, 0.208], [7.155, 2.644, 1.64], [9.293, 2.613, 3.708], [2.822, 6.352, 7.556], [4.52, 4.025, 3.542], [9.587, 8.768, 8.613], [9.627, 3.144, 7.075], [0.634, 7.668, 0.517], [9.144, 8.478, 2.726], [7.604, 10.645, 3.453], [0.162, 3.021, 0.672], [5.85, 5.082, 0.539], [7.137, 0.276, 9.015], [0.846, 1.415, 5.79], [3.165, 10.435, 0.521], [4.413, 0.113, 7.926]]}}, "run_times": ["melt and quench on the learned potential PET-MAD-S 1.6 (with VASP's single points, to correct its pressure), 6 runs (97 to 102 atoms): 2,395 to 4,018 s each on 16 vCPUs (AMD EPYC, Intel Xeon).", "r²SCAN+rVV10 relaxation in VASP, 6 runs (97 to 102 atoms): 565 to 9,351 s each on 16 vCPUs (AMD EPYC, Intel Xeon).", "r²SCAN response to a field in VASP, 3 runs (97 to 102 atoms): 2,209 to 2,378 s each on 16 vCPUs (AMD EPYC, Intel Xeon).", "r²SCAN+rVV10 force constants in VASP, 3 runs (97 to 102 atoms): 1,320 to 2,839 s each on 16 vCPUs (AMD EPYC, Intel Xeon).", "r²SCAN+rVV10 elastic constants in VASP, 5 runs (97 to 102 atoms): 1,695 to 3,704 s each on 16 vCPUs (AMD EPYC, Intel Xeon).", "HSE06 levels in VASP, 3 runs (97 to 102 atoms): 283 to 341 s each on 16 vCPUs (AMD EPYC).", "r²SCAN optical spectrum in VASP, 3 runs (97 to 102 atoms): 2,099 to 2,667 s each on 16 vCPUs (AMD EPYC)."]}